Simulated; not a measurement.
{"formula": "CaNi2O4", "space_group": "P-1", "property": "a calculation that gave no result", "of": {"calculation": "magnetocrystalline anisotropy", "settings": {"functional": "r2SCAN", "self-consistent": false}}, "method": {"name": "magnetocrystalline anisotropy, for the crystal as relaxed in r²SCAN+U (U = 2.4 eV on Ni)", "program": "dft"}, "notes": ["The remaining notes are on the crystal's structure and ground state.", "In our tests on oxides, the gap in r²SCAN with a U missed measured ones by 0.5 eV on average, and was about as often too wide as too narrow.", "r²SCAN+U can choose the wrong magnetic order, or give one to a crystal that really has none.", "With a U, an order of the d orbitals can distort a crystal far more than it really does."], "caution": "The crystal's structure or ground state is in some doubt; see the notes after the results.", "structure": {"cell": {"a": 3.089, "b": 4.858, "c": 5.517, "alpha": 97.78, "beta": 103.22, "gamma": 94.36}, "sites": [["Ca", "1a", 0, 0, 0], ["Ni", "2i", 0.2543, 0.7446, 0.4971], ["O", "2i", 0.1281, 0.3865, 0.3118], ["O", "2i", 0.3793, 0.0999, 0.7013]], "relaxed_in": "r²SCAN+U (U = 2.4 eV on Ni)", "starting_structure": "a calculated one from the Alexandria database"}, "ground_state": {"method": "r²SCAN+U", "program": "dft", "energy_above_hull_meV_per_atom": 52, "magnetic_order": "antiferromagnetic"}, "notes_on_the_results": {"notes": ["The anisotropy is not settled, since second variation couldn't be solved, and self-consistent runs alone aren't made for an order of so low a symmetry. The finest k-mesh has 100 points, with a smearing of 0.05 eV.", "The remaining notes are on the crystal's structure and ground state.", "The crystal's relaxation began in space group C2/m with 7 atoms in the primitive cell, and didn't keep that symmetry.", "Another structure of this formula, one from the Materials Project in space group Pnma, lies 42 meV per atom below the crystal."]}, "run_times": {"this_calculation": ["r²SCAN single point with force-theorem magnetic anisotropy, stopped by an error (14 atoms, 100 k-points, spin-polarised): 45 s on 16 vCPUs (AMD EPYC).", "r²SCAN single point (14 atoms, 100 k-points, spin-polarised): 25 s on 16 vCPUs (AMD EPYC).", "pymatgen, Ewald sums of magnetic dipoles: 2 s on 4 vCPUs (AMD EPYC).", "Together these used 19 vCPU-minutes."]}}